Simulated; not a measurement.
{"formula": "YNb2Co9", "space_group": "R-3m", "property": "orbital make-up of the electronic states", "method": {"name": "r²SCAN, with Löwdin's projections of the states", "program": "our DFT code", "known_error": "In our tests on 61 crystals, our DFT code and VASP agreed within 0.05 eV on a centre and 1 point on a share nine times in ten, but another choice of orbitals often changes a share by 10 to 60% of itself, and typically moves a centre by 0.1 eV, or by 0.3 for an early metal's d and 0.7 for a metal's p."}, "notes": ["Our DFT code projects the states on free atoms' orbitals, made orthogonal by Löwdin's method, and our own script averages over energy, so counts and shares are approximate.", "A shell's centre is the mean energy of the middle 80% of its filled states, over all its element's atoms, and its marks are the means around their 10% and 90% points. Its count includes its share of the bonds, so a formally empty shell has one too.", "Energies are from the Fermi level, and states are counted down to −12 eV, or −17 for Y 4d and Nb 4d. A shell may have gaps between its marks, so its centre is a mean and needn't be a level. Weight in a distant band can pull a mark far out, and the centre too.", "Densities of states are of both spins, and are converged to about 5%, except beside narrow peaks and in dips. Those at the Fermi level are averaged over about 0.1 eV, so beside a steep edge they take in its tail.", "The rest of the states lies in shells that aren't named, such as most elements' outer s, or in no orbital, as between the atoms. Most metals' empty p shells aren't projected on, so their neighbours' counts and shares take in part of that weight.", "The d shell of Y is wide enough to take in part of the neighbours' states, so its weight in the filled states and at the Fermi level can be too high.", "The remaining notes are on the crystal's structure and ground state.", "r²SCAN puts the magnetic metals Cr, Fe and Co too low in energy beside many of their compounds, so one that has been made can seem unstable, most of all where that element is among its competing phases.", "r²SCAN can give a metal moments that are too large, or that the real one lacks, and can choose the wrong order."], "structure": {"cell": {"a": 4.836, "c": 23.547}, "sites": [["Y", "3a", 0, 0, 0], ["Nb", "6c", 0, 0, 0.1452], ["Co", "3b", 0, 0, 0.5], ["Co", "6c", 0, 0, 0.3328], ["Co", "18h", 0.1655, 0.8345, 0.2482]], "relaxed_in": "r²SCAN", "starting_structure": "a calculated one from the Alexandria database"}, "values": {"filled_shells": {"Y 4d": {"electrons_per_atom": 2.4, "centre_eV": -2.89, "lower_mark_eV": -5.4, "upper_mark_eV": -0.6}, "Nb 4d": {"electrons_per_atom": 4.4, "centre_eV": -2.32, "lower_mark_eV": -4.8, "upper_mark_eV": -0.3}, "Co 3d": {"electrons_per_atom": 7.7, "centre_eV": -2.78, "lower_mark_eV": -4.6, "upper_mark_eV": -0.9}}, "states_at_the_fermi_level_per_eV_per_atom": 1.14, "mean_states_per_eV_per_atom_in_ranges_from_the_fermi_level": {"−1.5 to 0 eV": 0.93, "−0.3 to 0 eV": 1.19, "0 to 0.3 eV": 1.16, "0 to 1.5 eV": 1.14}, "shares_at_the_fermi_level_percent": {"Co 3d": 72, "Nb 4d": 16, "Y 4d": 4, "the rest": 8}, "states_at_the_fermi_level_per_eV_per_atom_of_its_element": {"Y 4d": 0.56, "Nb 4d": 1.09, "Co 3d": 1.1}}, "ground_state": {"method": "r²SCAN", "program": "our DFT code", "energy_above_hull_meV_per_atom": 44, "magnetic_order": "ferromagnetic"}, "notes_on_the_results": {"notes": ["Within 1.5 eV of the Fermi level the density of states, per eV and atom and averaged over about 0.1 eV, is highest (1.35) at +0.55 eV. Within 1.5 eV of the Fermi level it is lowest (0.53) at −0.95 eV."]}, "run_times": {"this_property": ["Our DFT code, r²SCAN single point with density of states (12 atoms, 9×9×9 k-mesh, 16×16×16 k-mesh for the density of states, spin-polarised): 2.6 min on 16 vCPUs (Intel Xeon)."]}}